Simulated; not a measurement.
{"formula": "BaAc2MnS5", "space_group": "I4/mcm", "property": "electric field gradients and quadrupole couplings", "method": {"name": "r²SCAN+rVV10", "program": "dft", "known_error": "In our tests on 74 crystals, none a known magnet or with a U, 83 quadrupole couplings lay typically 10% from the measured ones, but small ones can be far off, and in four salts with nearly degenerate d orbitals Fe's Mössbauer splittings were mostly 1.6 to 3 times too large."}, "notes": ["The gradients are for atoms at rest. Vzz is the tensor's principal value of largest size. A coupling is the size of eQVzz/h, for the isotope's tabulated quadrupole moment Q (Stone, IAEA, INDC(NDS)-0833, 2021). A site's number counts its element's sites in the structure's order.", "We haven't compared a gradient at Ac with measurement, so the known error doesn't cover it.", "The gradients are those of the magnetic state, whose order, uneven filling of the orbitals or slight distortion can give a site a gradient or an asymmetry that the structure's symmetry forbids. Where it makes a site's atoms differ, the largest is given. An NQR line leaves out the hyperfine field of that order, which would split it.", "The values leave out spin–orbit coupling.", "The remaining notes are on the crystal's structure and ground state.", "Without a U, the gap in r²SCAN+rVV10 of a compound with moments on an open d shell can be several times too narrow.", "r²SCAN+rVV10 can choose the wrong magnetic order, or give one to a crystal that really has none."], "structure": {"cell": {"a": 8.201, "c": 13.841}, "sites": [["Ba", "4a", 0, 0, 0.25], ["Mn", "4b", 0, 0.5, 0.25], ["Ac", "8h", 0.1616, 0.6616, 0], ["S", "4c", 0, 0, 0], ["S", "16l", 0.1515, 0.6515, 0.3612]], "relaxed_in": "r²SCAN+rVV10", "starting_structure": "a guess, made by putting other elements into another crystal's structure, and relaxing or resizing it with learned potentials"}, "values": {"sites": {"Ba": {"Vzz_1e21_V_per_m2": -3.1, "asymmetry": 0.0, "isotope": "137Ba", "quadrupole_coupling_size_MHz": 17.7, "highest_NQR_line_MHz": 8.85}, "Mn": {"Vzz_1e21_V_per_m2": -3.01, "asymmetry": 0.0, "Vzz_axis": "along c", "isotope": "55Mn", "quadrupole_coupling_size_MHz": 24.0, "highest_NQR_line_MHz": 7.19}, "Ac": {"Vzz_1e21_V_per_m2": -11.4, "asymmetry": 0.27}, "S1": {"Vzz_1e21_V_per_m2": -0.6, "asymmetry": 0.0, "isotope": "33S", "quadrupole_coupling_size_MHz": 1.0, "highest_NQR_line_MHz": 0.502}, "S2": {"Vzz_1e21_V_per_m2": 1.12, "asymmetry": 0.01, "isotope": "33S", "quadrupole_coupling_size_MHz": 1.87, "highest_NQR_line_MHz": 0.936}}}, "ground_state": {"method": "r²SCAN+rVV10", "program": "dft", "energy_above_hull_meV_per_atom": 0, "magnetic_order": "antiferromagnetic"}, "notes_on_the_results": {"notes": ["By Löwdin's projections, Mn's d orbitals hold 5.41 electrons, and dxy + dx²−y² − (dxz + dyz)/2 − dz² is −0.05, with z along the axis of Vzz. These counts move charge from anions to cations, so they compare only between sites with like neighbours, and to about 0.03 electron. A positive imbalance makes Vzz more positive, but uneven p orbitals, which aren't counted, often outweigh it."]}, "run_times": {"this_property": ["r²SCAN+rVV10 single point with electric field gradients (18 atoms, 5×5×5 k-mesh, spin-polarised): 55 s on 16 vCPUs (Intel Xeon).", "r²SCAN+rVV10 single point (18 atoms, 5×5×5 k-mesh, spin-polarised): 1.7 min on 16 vCPUs (Intel Xeon).", "Together these used 42 vCPU-minutes."]}}